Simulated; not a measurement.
{"formula": "Ce3AlCrS7", "space_group": "P6_3", "property": "electric field gradients and quadrupole couplings", "method": {"name": "r²SCAN", "program": "dft", "known_error": "In our tests on 74 crystals, none a known magnet or with a U, 83 quadrupole couplings lay typically 10% from the measured ones, but small ones can be far off, and in four salts with nearly degenerate d orbitals Fe's Mössbauer splittings were mostly 1.6 to 3 times too large."}, "notes": ["The gradients are for atoms at rest. Vzz is the tensor's principal value of largest size. A coupling is the size of eQVzz/h, for the isotope's tabulated quadrupole moment Q (Stone, IAEA, INDC(NDS)-0833, 2021). A site's number counts its element's sites in the structure's order.", "Spin–orbit coupling is left out, which can move the gradients at and beside Ce. In our tests it moved some heavy elements' by next to nothing, and Bi's in Bi₂Se₃ by over half.", "The gradients are those of the magnetic state, whose order, uneven filling of the orbitals or slight distortion can give a site a gradient or an asymmetry that the structure's symmetry forbids. Where it makes a site's atoms differ, the largest is given. An NQR line leaves out the hyperfine field of that order, which would split it.", "The remaining notes are on the crystal's structure and ground state.", "r²SCAN leaves the 4f electron of trivalent Ce at the Fermi level, which can make an insulator a metal. A partly filled 4f shell has several states in r²SCAN, and a calculation can end in one that is up to 0.1 eV per atom above the lowest.", "r²SCAN can give a metal moments that are too large, or that the real one lacks, and can choose the wrong order."], "caution": "Some of these results are doubtful; see the notes after them.", "structure": {"cell": {"a": 10.109, "c": 6.107}, "sites": [["Ce", "6c", 0.1387, 0.3754, 0], ["Al", "2b", "1/3", "2/3", 0.4228], ["Cr", "2a", 0, 0, 0.3072], ["S", "2b", "1/3", "2/3", 0.7862], ["S", "6c", 0.0873, 0.2283, 0.5608], ["S", "6c", 0.1007, 0.5821, 0.2761]], "relaxed_in": "r²SCAN", "starting_structure": "a calculated one from the Materials Project"}, "values": {"sites": {"Ce": {"Vzz_1e21_V_per_m2": null}, "Al": {"Vzz_1e21_V_per_m2": -0.37, "asymmetry": 0.0, "Vzz_axis": "along c (towards a neighbouring S)", "isotope": "27Al", "quadrupole_coupling_size_MHz": 1.33, "highest_NQR_line_MHz": 0.398}, "Cr": {"Vzz_1e21_V_per_m2": 0.58, "asymmetry": 0.0, "isotope": "53Cr", "quadrupole_coupling_size_MHz": 2.09, "highest_NQR_line_MHz": 1.05}, "S1": {"Vzz_1e21_V_per_m2": 3.94, "asymmetry": 0.0, "isotope": "33S", "quadrupole_coupling_size_MHz": 6.62, "highest_NQR_line_MHz": 3.31}, "S2": {"Vzz_1e21_V_per_m2": -3.31, "asymmetry": 0.69, "isotope": "33S", "quadrupole_coupling_size_MHz": 5.56, "highest_NQR_line_MHz": 2.99}, "S3": {"Vzz_1e21_V_per_m2": 3.49, "asymmetry": 0.16, "isotope": "33S", "quadrupole_coupling_size_MHz": 5.86, "highest_NQR_line_MHz": 2.94}}}, "ground_state": {"method": "r²SCAN", "program": "dft", "energy_above_hull_meV_per_atom": 0, "magnetic_order": "ferromagnetic", "kind_of_order_is_decided_in_this_method": false}, "notes_on_the_results": {"notes": ["In 10²¹ V/m², Vzz comes out as +8.89 (asymmetry 0.92) at Ce. That isn't given as a value, since the f shell may be partly filled, and this calculation can't be relied on for which of its orbitals are filled.", "By Löwdin's projections, Al's p orbital along the axis of Vzz holds 0.57 electrons, and the two across it 0.55 each on average. These counts move charge from anions to cations, so they compare only between sites with like neighbours, and to about 0.03 electron. In our tests an imbalance of under 0.2 electron followed the gradient poorly.", "At Cr, S1, S2 and S3, a coarser mesh of k-points may change the gradient by up to a quarter, or by 0.04 × 10²¹ V/m² where it is small.", "Where the asymmetry is near 1, Vzz's sign and axis say little.", "The remaining notes are on the crystal's structure and ground state.", "The magnetic order is undecided, since the runs disagree on how the lowest states rank.", "The Cr ions lie on a symmetry axis and, by a rough count from the net moment, may have their d level partly filled, and no run started from a Jahn–Teller distortion that alternates from ion to ion. So r²SCAN could have missed a gap that needs such a distortion, or an order of the orbitals or charges.", "The ground state's bands, in r²SCAN, touch or overlap only slightly, and that functional can close a real gap."]}, "run_times": {"this_property": ["r²SCAN single point with electric field gradients, 2 runs (24 atoms, spin-polarised): 16 min (200 k-points) and 45 min (539 k-points) on 16 vCPUs (AMD EPYC).", "r²SCAN single point (24 atoms, 288 k-points, spin-polarised): 25 min on 16 vCPUs (AMD EPYC).", "Together these used 23 vCPU-hours."]}}